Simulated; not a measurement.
{"molecule": "Ta(SH)", "what": "How (sulfanyl)tantalum ionises, takes up an electron and breaks into ions, in the gas", "formula": "HSTa", "ligands": {"SH": "sulfanyl"}, "about": "Each species is calculated as one molecule in vacuum, in its lowest form found. Molecules are chosen to fill series, and some have never been made.", "series": ["The ions of M(SH), in the gas", "The ions of TaX, in the gas", "The ions of Ta(SH)ₙ, in the gas", "Ions by the loss of SH from M(SH), in the gas", "Ions by the loss of X from TaX, in the gas", "Ions by the loss of SH from Ta(SH)ₙ, in the gas"], "method": {"program": "PySCF 2.15.1, with density fitting. Our own code converges most of its orbitals, by direct minimisation, moves the atoms, and does some of its sums in a faster order.", "structures": "Relaxed in ωB97X-D3(BJ) and def2-TZVP (def2-SVP on C and H past 12 atoms), with core potentials beyond Kr, and with diffuse s and p functions for an anion. Differences of its forces gave the harmonic vibrations. Hirshfeld's charges and spins rest on spherical, spin-restricted Hartree–Fock atoms in their ground configurations, with fractional fillings.", "search": "A neutral's shapes, conformers and spins were searched with the learned potential OrbMol-v2, and then with DFT. Each ion was relaxed in its likely spins, first in def2-SVP, from the neutral's structure, from forms that the potential proposed and, with up to 8 atoms, from stretched and bent ones. It's the lowest form that any start reached, even if its bonds changed. Other isomers weren't searched for, and may lie lower.", "energies": "Differences of single points on those structures, with all electrons and scalar relativity (X2C), in x2c-TZVPPall with diffuse s, p and d functions (on H, x2c-TZVPall with a diffuse s). Each electronic state is the lowest found in ωB97X-D3(BJ), and the other methods start from it. Open shells are unrestricted, and so is a singlet where that was found to lower it. The main method is ωB97M-V, whose VV10 term is added after convergence, and B2GP-PLYP is a double hybrid. Each species has the spin that is lowest in ωB97M-V, unless all three other functionals put another lower. PBE0, and r²SCAN more so, tend to spread a hole or an extra electron too widely, which makes such ions too stable. An anion counts only if it holds its electron, in ωB97M-V and at its own structure, since the energy of one that doesn't depends on the basis.", "CCSD(T)": "On BHandHLYP's determinant of the same state, in x2c-QZVPPall with diffuse s to f functions (on H, x2c-TZVPPall with diffuse s and p). The empty orbitals are cut to the natural ones with fillings over about 10⁻⁴, and MP2 adds the rest. The valence is correlated, with the outer core of groups 1 to 12 and the filled d shell of groups 13 and 14. It isn't extrapolated to a complete basis.", "shared_terms": "Every method's value includes the same spin–orbit shift, from two-component X2C with Boettger's screening, in a split-valence basis, with 30% exact and 70% non-collinear Slater exchange, whose spin part is scaled where a transition metal's spin would otherwise change. In tests that scaling itself lowered a state by up to 0.14 eV (2% of an ionisation energy), and which states had it isn't recorded. The shift can also miss much of a degenerate level's lowering, which matters most in small radicals of heavy metals. Adiabatic values and thresholds are for 0 K, with the same unscaled zero-point energies. Vertical ones have none. An affinity is positive where the anion lies below the neutral.", "neutrals_whose_search_was_refined_in_PBE0-D3(BJ)_in_dft": ["SH"]}, "checks_against_measurements": ["On 24 measured vertical ionisation energies of transition metals' compounds (d⁰ and d¹⁰ halides and oxides, metallocenes and two carbonyls), ωB97M-V is off by a mean of 0.22 eV (2.3%), which passes the limit of 5% that was set beforehand, as do its trends. It had no case like this one, so this counts as unchecked.", "On 23 measured adiabatic ionisation energies of transition metals' compounds (small oxides, carbonyls, Cp compounds and three monofluorides), ωB97M-V is off by a mean of 0.22 eV (2.9%), which passes the limit of 5% that was set beforehand, as do its trends. It had no case like this one, so this counts as unchecked.", "On 36 measured adiabatic electron affinities of transition metals' compounds (mostly oxides and carbonyls, with only two halides), ωB97M-V is off by a mean of 0.20 eV (9.8%), which passes the limit of 12% that was set beforehand, as do its trends. It had no case like this one, so this counts as unchecked.", "On 14 measured vertical detachment energies (two thirds of them of metal halides' closed-shell anions), ωB97M-V is off by a mean of 0.13 eV (2.7%), but that is too few to judge. It gave no value for 1 more. Its mean signed error is -2.0%, and its largest is 0.22 eV. Its differences between related molecules are 17% off, and 5 of the 5 that are clearly not zero have the right sign. The other methods' mean errors are PBE0-D3(BJ) 11.1% on 14, r²SCAN-D4 15.0% on 14, B2GP-PLYP-D3(BJ) 5.4% on 14, CCSD(T) 1.2% on 14.", "On 16 measured thresholds of dissociative ionisation (of halomethanes, three hydrides and three carbonyls), ωB97M-V is off by a mean of 0.25 eV (2.1%), which passes the limit of 3% that was set beforehand, as do its trends. It had no case like this one, so this counts as unchecked.", "Vertical affinities and the other thresholds have no check of their own."], "check_of_the_search": "120 of these molecules, of up to 25 atoms, were drawn at random and calculated again from other starts, with twice the search. Of 63 main-group ones, 59 kept their ionisation energies and adiabatic affinity within 0.05 eV (about 0.5% of an ionisation energy), and in 1 a value changed by over 0.2 eV or only one search found the ion. Of 57 with a transition metal, 54 kept their ionisation energies and adiabatic affinity within 0.05 eV (about 0.5% of an ionisation energy), and in none a value changed by over 0.2 eV or only one search found the ion.", "check_in_a_second_code": "Psi4 1.11 repeated ωB97M-V's single points for 56 small molecules drawn at random, from its own first guess and with no search for the electronic state. Of 99 adiabatic ionisation energies and affinities, 88 agree within 0.02 eV (about 0.2% of an ionisation energy, or 1% of an affinity), and 9 differ by over 0.1 eV. In 8 of those Psi4's total energies are the higher, as they would be if it stopped in a higher state. The median difference is 0.3 meV. ", "doubts": ["One determinant may give only part of the spin–orbit lowering of the free Ta, so thresholds that produce it may be too high.", "One determinant may give only part of the spin–orbit lowering of the free Ta⁺, so thresholds that produce it may be too high.", "One determinant may give only part of the spin–orbit lowering of the free Ta⁻, so thresholds that produce it may be too high.", "Some of these results are doubtful; see the notes after them."], "ionisation": {"vertical_ionisation_energy": {"eV": {"ωB97M-V": 7.28, "PBE0-D3(BJ)": 7.05, "r²SCAN-D4": 7.08, "B2GP-PLYP-D3(BJ)": 7.12, "CCSD(T)": 7.24}, "agreement": "They agree on its sign, and span 0.23 eV (3% of ωB97M-V's).", "of_which_eV": {"spin–orbit": 0.17}}, "adiabatic_ionisation_energy": {"eV": {"ωB97M-V": 7.26, "PBE0-D3(BJ)": 7.02, "r²SCAN-D4": 7.05, "B2GP-PLYP-D3(BJ)": 7.1, "CCSD(T)": 7.22}, "agreement": "They agree on its sign, and span 0.24 eV (3% of ωB97M-V's).", "of_which_eV": {"zero-point": 0.0, "spin–orbit": 0.18}}, "the_ion's_relaxation_from_the_neutral's_structure_in_ωB97M-V_eV": -0.03, "the_orbital_that_is_emptied_in_ωB97M-V": {"percent_on": {"Ta 6s": 75, "Ta 5d": 21}, "rms_radius_Å": 1.9, "without_that_electron_it_is_a": "quartet"}}, "attachment": {"vertical_electron_affinity": {"eV": {"ωB97M-V": 0.85, "PBE0-D3(BJ)": 0.95, "r²SCAN-D4": 0.86, "B2GP-PLYP-D3(BJ)": 0.81, "CCSD(T)": 0.98}, "agreement": "They agree on its sign, and span 0.17 eV (20% of ωB97M-V's).", "of_which_eV": {"spin–orbit": -0.09}}, "adiabatic_electron_affinity": {"eV": {"ωB97M-V": 0.95, "PBE0-D3(BJ)": 1.02, "r²SCAN-D4": 0.92, "B2GP-PLYP-D3(BJ)": 0.91, "CCSD(T)": 1.07}, "agreement": "They agree on its sign, and span 0.16 eV (17% of ωB97M-V's).", "of_which_eV": {"zero-point": 0.01, "spin–orbit": -0.06}}, "anion's_vertical_detachment_energy": {"eV": {"ωB97M-V": 1.03, "PBE0-D3(BJ)": 1.11, "r²SCAN-D4": 1.0, "B2GP-PLYP-D3(BJ)": 1.0, "CCSD(T)": 1.15}, "agreement": "They agree on its sign, and span 0.15 eV (15% of ωB97M-V's).", "of_which_eV": {"spin–orbit": -0.08}}, "the_ion's_relaxation_from_the_neutral's_structure_in_ωB97M-V_eV": -0.07, "the_extra_electron's_orbital_in_the_relaxed_anion_in_ωB97M-V": {"percent_on": {"Ta 5d": 97}, "rms_radius_Å": 1.5, "without_that_electron_it_is_a": "triplet"}}, "breaking": {"a_threshold_is": "The least energy that an electron has to bring, for two parts at rest in their lowest forms. An ion can appear later than that, since no barrier or rate of breaking is calculated, and attachment happens only at the molecule's resonances, which aren't calculated either. A negative threshold means that the step gives out energy. To break a bond into neutrals or an ion pair, an electron usually has to excite the molecule first, which can take several eV more than the energy given. Only the breaks that are listed were calculated, and another, such as one within a ligand or the loss of H2 or HX, may need less.", "breaks": [{"parts": [{"species": "Ta", "name": "tantalum atom", "spins": {"Ta": "quartet", "Ta⁺": "quintet", "Ta⁻": "quintet"}, "in_ωB97M-V_eV": {"adiabatic ionisation energy": 7.71, "adiabatic electron affinity": -0.22}}, {"species": "SH", "name": "sulfanyl radical", "spins": {"SH": "doublet", "SH⁺": "triplet", "SH⁻": "singlet"}, "in_ωB97M-V_eV": {"adiabatic ionisation energy": 10.39, "adiabatic electron affinity": 2.27}}], "thresholds": [{"bond dissociation energy at 0 K": "Ta(SH) → Ta + SH", "eV": {"ωB97M-V": 3.19, "PBE0-D3(BJ)": 3.42, "r²SCAN-D4": 3.62, "B2GP-PLYP-D3(BJ)": 3.28, "CCSD(T)": 3.23}, "agreement": "They agree on its sign, and span 0.43 eV (13% of ωB97M-V's).", "of_which_eV": {"zero-point": -0.05, "spin–orbit": -0.13}}, {"dissociative ionisation": "e⁻ + Ta(SH) → Ta⁺ + SH + 2 e⁻", "eV": {"ωB97M-V": 10.9, "PBE0-D3(BJ)": 10.81, "r²SCAN-D4": 10.87, "B2GP-PLYP-D3(BJ)": 10.89, "CCSD(T)": 10.87}, "agreement": "They agree on its sign, and span 0.09 eV (1% of ωB97M-V's).", "of_which_eV": {"zero-point": -0.05, "spin–orbit": 0.07}, "dissociation_energy_of_Ta(SH)⁺_into_these_in_ωB97M-V_eV": 3.64}, {"dissociative ionisation": "e⁻ + Ta(SH) → Ta + SH⁺ + 2 e⁻", "eV": {"ωB97M-V": 13.58, "PBE0-D3(BJ)": 13.77, "r²SCAN-D4": 13.99, "B2GP-PLYP-D3(BJ)": 13.57, "CCSD(T)": 13.58}, "agreement": "They agree on its sign, and span 0.42 eV (3% of ωB97M-V's).", "of_which_eV": {"zero-point": -0.06, "spin–orbit": -0.11}, "dissociation_energy_of_Ta(SH)⁺_into_these_in_ωB97M-V_eV": 6.32}, {"dissociative attachment": "e⁻ + Ta(SH) → Ta⁻ + SH", "eV": {"ωB97M-V": 3.41, "PBE0-D3(BJ)": 3.27, "r²SCAN-D4": 3.39, "B2GP-PLYP-D3(BJ)": 3.49, "CCSD(T)": 3.25}, "agreement": "They agree on its sign, and span 0.24 eV (7% of ωB97M-V's).", "of_which_eV": {"zero-point": -0.05, "spin–orbit": 0.18}, "dissociation_energy_of_Ta(SH)⁻_into_these_in_ωB97M-V_eV": 4.36}, {"dissociative attachment": "e⁻ + Ta(SH) → Ta + SH⁻", "eV": {"ωB97M-V": 0.92, "PBE0-D3(BJ)": 1.23, "r²SCAN-D4": 1.41, "B2GP-PLYP-D3(BJ)": 1.1, "CCSD(T)": 0.98}, "agreement": "They agree on its sign, and span 0.49 eV (53% of ωB97M-V's).", "of_which_eV": {"zero-point": -0.06, "spin–orbit": -0.11}, "dissociation_energy_of_Ta(SH)⁻_into_these_in_ωB97M-V_eV": 1.88}, {"ion pair": "e⁻ + Ta(SH) → Ta⁺ + SH⁻ + e⁻", "eV": {"ωB97M-V": 8.64, "PBE0-D3(BJ)": 8.62, "r²SCAN-D4": 8.66, "B2GP-PLYP-D3(BJ)": 8.72, "CCSD(T)": 8.62}, "agreement": "They agree on its sign, and span 0.10 eV (1% of ωB97M-V's).", "of_which_eV": {"zero-point": -0.06, "spin–orbit": 0.1}}]}], "notes": ["In ωB97M-V the lowest dissociative ionisation here is e⁻ + Ta(SH) → Ta⁺ + SH + 2 e⁻, at 10.90 eV. It's the lowest in the other methods too.", "In ωB97M-V the lowest dissociative attachment here is e⁻ + Ta(SH) → Ta + SH⁻, at 0.92 eV. It's the lowest in the other methods too."]}, "structures": [{"species": "Ta(SH)", "spin": "triplet", "⟨S²⟩_in_ωB97M-V": 2.07, "spins_relaxed": ["singlet", "triplet", "quintet"], "electronic_energies_of_other_low_spins_over_this_one_eV": {"quintet": {"ωB97M-V": 0.3, "PBE0-D3(BJ)": -0.05, "r²SCAN-D4": 0.0, "B2GP-PLYP-D3(BJ)": 0.22}, "singlet": {"ωB97M-V": 0.31, "PBE0-D3(BJ)": 0.32, "r²SCAN-D4": 0.29, "B2GP-PLYP-D3(BJ)": 0.32, "note": "This is a mixture of spins (⟨S²⟩ is 1.10 in ωB97M-V), so the pure singlet's gap may differ much. It's probably about twice as large."}}, "starts_relaxed": {"by the learned potential": 26, "by DFT": 15}, "in_ωB97X-D3(BJ)": {"parts": [{"part": "Ta", "count": 1, "Hirshfeld_charge_e": 0.13, "Hirshfeld_spin": 1.92}, {"part": "SH", "count": 1, "distances_Å": {"Ta–S": 2.299}, "Hirshfeld_charge_e": -0.13, "Hirshfeld_spin": 0.08}], "zero_point_energy_eV": 0.224, "harmonic_wavenumbers_cm⁻¹": "394 559 2655", "atoms_Å": "Ta 0.000 0.000 0.000; S -1.224 1.291 -1.456; H -0.212 1.950 -2.059"}}, {"species": "Ta(SH)⁺", "spin": "quartet", "⟨S²⟩_in_ωB97M-V": 3.76, "spins_relaxed": ["doublet", "quartet"], "electronic_energies_of_other_low_spins_over_this_one_eV": {"doublet": {"ωB97M-V": 0.19, "PBE0-D3(BJ)": 0.35, "r²SCAN-D4": 0.31, "B2GP-PLYP-D3(BJ)": 0.28, "note": "This is a mixture of spins (⟨S²⟩ is 1.45 in ωB97M-V), so the pure doublet's gap may differ much."}}, "starts_relaxed": {"by the learned potential": 28, "by DFT": 10}, "in_ωB97X-D3(BJ)": {"parts": [{"part": "Ta", "count": 1, "Hirshfeld_charge_e": 0.88, "Hirshfeld_spin": 2.94}, {"part": "SH", "count": 1, "distances_Å": {"Ta–S": 2.252}, "Hirshfeld_charge_e": 0.12, "Hirshfeld_spin": 0.06}], "zero_point_energy_eV": 0.223, "harmonic_wavenumbers_cm⁻¹": "440 507 2641", "atoms_Å": "Ta 0.000 0.000 0.000; S -1.236 1.312 -1.349; H -0.193 1.928 -1.957"}}, {"species": "Ta(SH)⁻", "spin": "quartet", "⟨S²⟩_in_ωB97M-V": 3.82, "spins_relaxed": ["doublet", "quartet", "sextet"], "electronic_energies_of_other_low_spins_over_this_one_eV": {"doublet": {"ωB97M-V": 0.53, "PBE0-D3(BJ)": 0.51, "r²SCAN-D4": 0.42, "B2GP-PLYP-D3(BJ)": 0.45, "note": "This is a mixture of spins (⟨S²⟩ is 1.72 in ωB97M-V), so the pure doublet's gap may differ much."}}, "starts_relaxed": {"by the learned potential": 32, "by DFT": 11}, "in_ωB97X-D3(BJ)": {"parts": [{"part": "Ta", "count": 1, "Hirshfeld_charge_e": -0.62, "Hirshfeld_spin": 2.9}, {"part": "SH", "count": 1, "distances_Å": {"Ta–S": 2.427}, "Hirshfeld_charge_e": -0.38, "Hirshfeld_spin": 0.1}], "zero_point_energy_eV": 0.211, "harmonic_wavenumbers_cm⁻¹": "294 470 2642", "atoms_Å": "Ta 0.000 0.000 0.000; S -1.273 1.441 -1.481; H -0.249 2.066 -2.098"}}], "notes_on_the_results": {"doubts": ["The methods disagree on the spin of Ta(SH): the quintet is lower in PBE0-D3(BJ), by up to 0.05 eV. The relaxed Ta(SH) is taken as the triplet in every method.", "In the reference determinant of B2GP-PLYP-D3(BJ), Ta(SH) is a mixture of spins (⟨S²⟩ is 2.32, against 2.00 for a pure triplet), which makes B2GP-PLYP-D3(BJ) less sure.", "In the reference determinant of CCSD(T), Ta(SH) at the anion's structure is a mixture of spins (⟨S²⟩ is 2.22, against 2.00 for a pure triplet), which makes CCSD(T) and B2GP-PLYP-D3(BJ) less sure."]}, "run_times": ["search over shapes, conformers and spins, with the learned potential OrbMol-v2 (3 atoms): 11 s on 4 vCPUs (AMD EPYC).", "ωB97X-D3(BJ) relaxations of a neutral species, with its vibrations, and its single points in four functionals and with spin–orbit coupling, and its ions at that structure, its Hartree–Fock orbitals and its dipole in small fields, in PySCF, 3 runs (1 to 3 atoms): 40 to 800 s each on 4 vCPUs (AMD EPYC, Intel Xeon).", "CCSD(T) in a quadruple-zeta basis, in PySCF, 9 runs (1 to 3 atoms): 8 to 337 s each on 4 vCPUs (AMD EPYC).", "search over the ions' shapes, conformers and spins, with the learned potential OrbMol-v2 (3 atoms): 11 s on 4 vCPUs (AMD EPYC).", "ωB97X-D3(BJ) relaxations of a cation, with its vibrations, and its single points in four functionals and with spin–orbit coupling, in PySCF, 3 runs (1 to 3 atoms): 25 to 408 s each on 4 vCPUs (AMD EPYC).", "ωB97X-D3(BJ) relaxations of an anion, with its vibrations, and its single points in four functionals and with spin–orbit coupling, in PySCF, 3 runs (1 to 3 atoms): 28 to 737 s each on 4 vCPUs (AMD EPYC)."]}